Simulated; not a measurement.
{"formula": "Sr3GeO5", "space_group": "I4cm", "property": "vacancy", "of": {"defect": "Sr vacancy", "site": ["Sr", "4a", 0, 0, 0], "charge": 0}, "method": {"name": "r²SCAN supercell, relaxed in a fixed cell", "program": "dft", "known_error": "In 25 pure metals the vacancy's energy was 0.3 eV from the measured one on average and up to 1.1 eV off, and five vacancies other than O's in compounds with a gap were 0.2 to 1.1 eV too low; no alloy or metallic compound was checked, and of magnetic compounds only two oxides, whose O vacancies were 0.3 and 0.9 eV too high."}, "notes": ["It is in a supercell of 90 atoms that repeats every 11.3 Å.", "In the compound the chemical potential of Sr is at most its element's, and wherever it is lower, the vacancy costs less by as much.", "Only the neutral defect was calculated, though in a crystal with a gap a charged one may cost less.", "An element's sites are numbered in the order in which the structure lists them.", "The remaining notes are on the crystal's structure and ground state.", "The gap in r²SCAN is typically 20 to 30% too narrow, by our tests."], "caution": "Some of these results are doubtful; see the notes after them.", "structure": {"cell": {"a": 6.878, "c": 11.27}, "sites": [["Sr", "4a", 0, 0, 0], ["Sr", "8c", 0.1804, 0.6804, 0.2411], ["Ge", "4b", 0.5, 0, 0.4899], ["O", "4a", 0, 0, 0.2303], ["O", "8c", 0.1406, 0.6406, 0.5869], ["O", "8c", 0.1407, 0.6407, 0.8928]], "relaxed_in": "r²SCAN", "starting_structure": "a calculated one from the Materials Project"}, "values": {"formation_energy_with_its_atom_put_in_its_element_eV": 6.8, "the_same_with_no_atom_moved_eV": 8.99, "element_as": "fcc Sr (space group Fm-3m, ferromagnetic in r²SCAN, unlike the real metal; the moments lower that metal by about 8 meV per Sr atom)", "change_of_net_moment_muB": null}, "ground_state": {"method": "r²SCAN", "program": "dft", "energy_above_hull_meV_per_atom": 24, "magnetic_order": "none"}, "notes_on_the_results": {"notes": ["Of the sites that DFT relaxed, the cheapest is Sr1.", "Relaxing moves the nearest atoms: 10 O by 0.15 to 0.42 Å outwards. The distances that shorten by 0.4 Å or more, to under 3.6 Å, are 2 O–Sr from 3.04 to 2.55 Å and 2 O–Sr from 3.04 to 2.62 Å.", "It has no moment. A state with 2.0 μB lies 0.22 eV lower in this cell. It was set aside, since it lies higher once each has its estimated correction for band filling. That estimate is rough for such a vacancy, so its moment is unsure. The crystal's gap in r²SCAN is 3.48 eV, and the vacancy leaves 2.0 holes in the valence band or near it. Electrons or holes crowd the band of so small a cell, and an estimate of that, 1.03 eV, has been taken off the energy. Even so, the vacancy's energy can lie 0.5 eV from a lone one's.", "Many real oxides, nitrides and halides trap a hole on one or two anions beside a cation's vacancy, and a functional without exact exchange tends to spread it. So such a vacancy's empty levels may lie much deeper in the gap, and nothing here shows that it is a shallow acceptor.", "The vacancy is set against the supercell relaxed without it, which lies 0.09 eV under the undistorted crystal. A learned potential (PET-OMat) gave DFT its first guesses, and found no other low minimum by pushing the atoms around this vacancy. Eight further starting structures for DFT had a new bond between two of the vacancy's anions. One of those gave the lowest form, though those anions moved apart again. Its lead over the other forms may include the crystal's own gain. Also relaxed: Sr2 from its first guess, 0.07 eV higher (its largest move is O's 0.35 Å and its shortest new contact is O–Sr at 2.59 Å); Sr1 from its first guess, 0.10 eV higher (its largest move is O's 0.44 Å and its shortest new contact is O–Sr at 2.51 Å); Sr2 from a starting structure with bonded anions, 1.30 eV higher (its largest move is O's 2.01 Å and its shortest new contact is O–O at 1.48 Å); Sr2 from a starting structure with bonded anions, 3.70 eV higher.", "The remaining notes are on the crystal's structure and ground state.", "Another structure of this formula, one from the Materials Project in space group P4/ncc, lies 18 meV per atom below the crystal."]}, "run_times": {"this_property": ["The learned potential PET-OMat, relaxations of a supercell with a vacancy (89 atoms, 2 defect positions): 2.8 min on 16 vCPUs (AMD EPYC).", "r²SCAN relaxation in a fixed cell, 25 runs (4 k-points): from 29 s (89 atoms, 5 steps) to 6.9 min (89 atoms, spin-polarised, 14 steps) on 16 vCPUs, summing to 51 min.", "r²SCAN single point, 31 runs: from 22 s to 3.0 min (both of those: 89 atoms, 4 k-points, spin-polarised) on 16 vCPUs, summing to 35 min.", "r²SCAN single point (89 atoms, 4 k-points): 50 s on 4 vCPUs (Intel Xeon).", "r²SCAN single point, 2 runs (18 atoms): 6 s (20 k-points) and 17 s (135 k-points) on 4 vCPUs (AMD EPYC 9R45).", "Together these used 24 vCPU-hours.", "Its runs, timed or not, include those on the perfect crystal, but not any shared ones behind its element's energy."]}}